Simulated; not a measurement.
{"formula": "CaAg2V4O12", "space_group": "P4/nbm", "property": "lattice thermal conductivity", "of": {"temperature_K": 600}, "method": {"name": "the phonons' Boltzmann equation with three-phonon, four-phonon and isotope scattering, and wave-like tunnelling between branches, on forces from r²SCAN", "program": "The DFT code, phono3py 4.13 and FourPhonon 1.3, with our own scripts for the force constants", "known_error": "In our test of r²SCAN near 300 K on 7 crystals with such strongly damped phonons, it was typically a factor of 1.4 from the measured value, and mostly too low."}, "notes": ["The crystal is taken as perfectly ordered, and any mixing of its elements on one kind of site, as in a solid solution, would usually lower the conductivity, and greatly if their masses differ widely.", "The conductivity is a mean over directions, for the perfect lattice as it is at 0 K, whether or not that survives to this temperature.", "The force constants were fitted to the forces in 38 randomly displaced supercells, with Born charges found by perturbation theory with r²SCAN.", "The strongest bonds set the cubic forces' share, which says little of a loosely held atom.", "The carriers' medians are weighted by the heat that each mode carries, and that of the free path needn't be the product of the other two. These medians follow whichever modes still carry the heat, so more scattering can raise them.", "Branches are counted from the lowest at each wavevector.", "The phonons' mesh has 81 wavevectors, and a listed mode's share of the heat is that of all its equivalent wavevectors together. The modes nearest Γ also stand for the longer waves that the mesh misses, so their shares, and those of the lowest frequencies, depend on the mesh. The four-phonon rates are sampled at random, so the lifetime and share of a mode that is scattered mostly that way can be far off.", "Tunnelling between branches is in the conductivity, and is left out of the shares of the heat and of the medians.", "The grains' walls are taken to scatter every phonon. The values by axis within one grain have the bulk crystal's tunnelling.", "An element's sites are numbered in the order in which the structure lists them.", "Wavevectors q are in the reciprocal axes of the conventional cell.", "The remaining notes are on the crystal's structure and ground state.", "r²SCAN puts Cu's and Ag's filled d levels too high, so such a compound's gap is typically 0.8 to 1.5 eV too narrow, and can close."], "caution": "Some of these results are doubtful; see the notes after them.", "structure": {"origin_choice": 2, "cell": {"a": 10.337, "c": 4.972}, "sites": [["Ag", "4e", 0, 0, 0], ["Ca", "2a", 0.25, 0.25, 0], ["V", "8l", 0.5267, 0.25, 0.5], ["O", "8m", 0.1299, 0.8701, 0.353], ["O", "16n", 0.0606, 0.1815, 0.2596]], "relaxed_in": "r²SCAN", "starting_structure": "a calculated one from the Materials Project"}, "values": {"conductivity_W_per_m_K": 1.2, "conductivity_by_axis_W_per_m_K": {"a": 1.2, "b": 1.2, "c": 1.1}, "isotopically_pure_conductivity_W_per_m_K": 1.2, "conductivity_in_100_nm_grains_W_per_m_K": 1.1, "conductivity_by_axis_within_one_100_nm_grain_W_per_m_K": {"a": 1.2, "b": 1.2, "c": 1.1}, "frequency_below_which_heat_is_carried_in_100_nm_grains_cm-1": {"50%": 57, "90%": 779}, "percent_of_heat_by_the_lowest_three_branches_in_100_nm_grains": 42, "lattice_thermal_diffusivity_mm2_per_s": 0.43, "isochoric_heat_capacity_MJ_per_m3_K": 2.7, "heat_carriers": {"median_free_path_nm": 2.8, "median_speed_km_per_s": 2.1, "median_lifetime_ps": 1.8, "percent_of_heat_capacity_that_carries_half_the_heat": 1.3}, "frequency_below_which_heat_is_carried_cm-1": {"50%": 54, "90%": 774}, "percent_of_heat_by_frequency_cm-1": {"0 to 100": 68, "100 to 200": 11, "200 to 300": 6, "300 to 400": 3, "400 to 500": 0, "500 to 600": 0, "600 to 700": 0, "700 to 800": 3, "800 to 900": 6, "over 900": 2}, "percent_of_heat_by_branch": {"1": 19, "2": 19, "3": 7, "4": 7, "5": 3, "6": 1, "7 to 114": 44}, "modes_that_carry_the_most_heat": [{"branch": 1, "at": "q = (1/3, 0, 1/9)", "equivalent_wavevectors": 8, "frequency_cm-1": 30, "speed_km_per_s": 2.1, "lifetime_ps": 6.3, "percent_of_heat": 6.8}, {"branch": 4, "at": "q = (1/3, 0, 0)", "equivalent_wavevectors": 4, "frequency_cm-1": 49, "speed_km_per_s": 3.6, "lifetime_ps": 2.5, "percent_of_heat": 5.0}, {"branch": 3, "at": "q = (0, 0, 1/9)", "equivalent_wavevectors": 2, "frequency_cm-1": 35, "speed_km_per_s": 4.4, "lifetime_ps": 5.9, "percent_of_heat": 4.9}, {"branch": 2, "at": "q = (1/3, 0, 1/9)", "equivalent_wavevectors": 8, "frequency_cm-1": 33, "speed_km_per_s": 2.5, "lifetime_ps": 2.9, "percent_of_heat": 4.5}, {"branch": 2, "at": "q = (1/3, 0, 0)", "equivalent_wavevectors": 4, "frequency_cm-1": 26, "speed_km_per_s": 2.5, "lifetime_ps": 4.2, "percent_of_heat": 4.1}, {"branch": 1, "at": "q = (1/3, 0, 0)", "equivalent_wavevectors": 4, "frequency_cm-1": 26, "speed_km_per_s": 2.3, "lifetime_ps": 3.7, "percent_of_heat": 3.0}, {"branch": 2, "at": "q = (1/3, 1/3, 1/9)", "equivalent_wavevectors": 8, "frequency_cm-1": 41, "speed_km_per_s": 2.4, "lifetime_ps": 2.5, "percent_of_heat": 3.0}, {"branch": 5, "at": "q = (1/3, 0, 1/9)", "equivalent_wavevectors": 8, "frequency_cm-1": 57, "speed_km_per_s": 2.3, "lifetime_ps": 1.8, "percent_of_heat": 2.4}], "heat_capacity_weighted_anharmonic_linewidth_percent_of_frequency": 7.5, "cubic_forces_at_classical_thermal_displacements_percent_of_harmonic": 22, "four_phonon_percent_of_heat_carrying_phonons_scattering": 27, "tunnelling_percent_of_conductivity": 53}, "ground_state": {"method": "r²SCAN", "program": "dft", "energy_above_hull_meV_per_atom": 0, "magnetic_order": "none"}, "notes_on_the_results": {"notes": ["The conductivity would be 20% higher without four-phonon scattering, and unchanged in the relaxation-time approximation.", "Our own correction for the longest sound waves, which phono3py's mesh samples poorly, gives 7% of the conductivity.", "Tunnelling isn't calculated again for the mean values without four-phonon scattering, with one isotope of each element and in grains, but is held at 0.62 W/(m K).", "By the fitted force constants, the lowest optical mode at Γ is 43 cm⁻¹, with 65% of its kinetic energy on O (59% on O2) and 28% on V; and the lowest mode of the waves that double the cell, at X, is 36 cm⁻¹, with 33% of its kinetic energy on Ag, 32% on O (23% on O2) and 29% on V. Under 40 cm⁻¹ the fit can be off by tens of cm⁻¹, and can hide a weak instability.", "At 600 K its phonons are strongly damped. Heat then also shifts their frequencies, which is left out, and can change the value by a third or more.", "A separate calculation of its harmonic spectrum, by frozen waves, found no imaginary mode at its own wavevectors."]}, "run_times": {"this_property": ["Drawing of randomly displaced supercells: 2 s on 4 vCPUs (Intel Xeon).", "r²SCAN single point, 42 runs: from 36 s (152 atoms, 4 k-points) to 2.9 min (190 atoms, 9 k-points) on 16 vCPUs, summing to 43 min.", "r²SCAN DFPT permittivity and Born charges with their ground state (38 atoms, 32 k-points, further k-points of its own for the field's response): 50 s on 16 vCPUs (AMD EPYC).", "phono3py and FourPhonon, phonon Boltzmann transport with three-phonon scattering and randomly sampled four-phonon processes, after a fit of force constants to given forces (38 atoms, 81 three-phonon q-points): 2.6 min on 16 vCPUs (AMD EPYC).", "Together these used 12 vCPU-hours."]}}